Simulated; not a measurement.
{"formula": "Sr2GaGeN", "space_group": "P2_1/m", "property": "Bader charges", "method": {"name": "r²SCAN, with Bader's analysis of the density", "program": "our DFT code", "known_error": "In our tests on over 100 crystals, our DFT code's and VASP's mean charges of an element differed by 0.01 e in the median, and by about 0.3 e at most, in perchlorates, where our DFT code's match a calculation with all the electrons."}, "notes": ["A Bader charge is not an oxidation state: in a salt it's usually smaller, and in an alloy it also counts how the atoms share the space.", "Our own script averages the atoms' charges, and gives any maximum of the density on a bond between two like atoms of a non-metal or metalloid to those atoms."], "caution": "The crystal's structure or ground state is in some doubt; see the notes after the results.", "values": {"mean_charges_e": {"Sr": 1.43, "Ga": 0.3, "Ge": -1.34, "N": -1.81}, "mean_basin_volumes_Å3": {"Sr": 19.8, "Ga": 19.5, "Ge": 37.9, "N": 19.7}}, "structure": {"cell": {"a": 6.914, "b": 4.065, "c": 8.769, "beta": 108.61}, "sites": [["Sr", "2e", 0.1871, 0.25, 0.3778], ["Sr", "2e", 0.2017, 0.25, 0.9662], ["Ga", "2e", 0.5351, 0.25, 0.7531], ["Ge", "2e", 0.6748, 0.25, 0.2986], ["N", "2e", 0.8223, 0.25, 0.8292]], "relaxed_in": "r²SCAN", "starting_structure": "a calculated one from the Materials Project"}, "ground_state": {"method": "r²SCAN", "program": "our DFT code", "energy_above_hull_meV_per_atom": 0, "magnetic_order": "none"}, "notes_on_the_results": {"notes": ["The remaining notes are on the crystal's structure and ground state.", "In r²SCAN, a gap as narrow as this crystal's is often half the real one, or less."]}, "run_times": {"this_property": ["Our DFT code, r²SCAN single point with Bader charges (10 atoms, 168 k-points): 13 s on 4 vCPUs (AMD EPYC)."]}}